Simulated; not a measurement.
{"title": "Co-reactant's ligand exchange, on hydroxylated rutile SnO₂(110), with 4.7 terminal OH and 4.7 bridging OH per nm²: first Sn(OMe)₄ monomer binds at O–H and loses OMe as MeOH; and in this step H₂O replaces the grafted group's OMe with OH, releasing MeOH", "sort": "co-reactant's ligand exchange", "process": "Steps of this sort occur in a co-reactant's half-cycle of atomic layer deposition. These molecules and this surface are one of many combinations that were calculated for comparison, and need not be a working process.", "equation": "O–Sn(OMe)₃* + H₂O → O–Sn(OH)(OMe)₂* + MeOH", "notation": "A star marks what is bound to the surface. The atoms before a grafted atom count the surface's hydrogens that its ligands have taken, and it may be bonded to more. OMe is methoxo.", "surface": "hydroxylated rutile SnO₂(110), with 4.7 terminal OH and 4.7 bridging OH per nm², carrying the product of O–H* + Sn(OMe)₄ → O–Sn(OMe)₃* + MeOH. Its Sn atom is bonded to one O and one OH of the face's own", "molecules": ["Sn(OMe)₄, tetramethoxotin", "H₂O, water", "MeOH, methanol"], "series": [{"series": "on several surfaces: first Sn(OMe)₄ monomer binds at X–H and loses OMe as MeOH; and in this step H₂O replaces the grafted group's OMe with OH, releasing MeOH", "what_changes": "the surface", "here": "hydroxylated rutile SnO₂(110), with 4.7 terminal OH and 4.7 bridging OH per nm²"}, {"series": "on hydroxylated rutile SnO₂(110), with 4.7 terminal OH and 4.7 bridging OH per nm²: first SnL₄ binds at O–H and loses L as HL; and in this step H₂O replaces the grafted group's L with OH, releasing HL", "what_changes": "the ligand L", "here": "OMe"}], "method": {"slab": "The slab was cut from the bulk crystal, with 4 trilayers, of which the lowest 2 are held. Water was split on it, at places that were sought with the learned potential PET-MAD and ranked in r²SCAN+rVV10. Its back has the same ending, which is held too. The cell has r²SCAN+rVV10's own lattice constants. Binding on this face changes with the number of layers. On the bare slab, split water is bound about 0.1 eV (6%) more weakly than with five or six. For this record DFT relaxed all but the 90 held atoms of the slab's 195 (Sn₄₉C₃H₃₂O₁₁₁), in a periodic cell of 11.71 by 11.71 Å at 70° (1.29 nm²) that is 32.5 Å high. Any DFT that went into making the slab beforehand, as for its lattice constants, was done in our DFT code, another plane-wave PAW code.", "dft": "Plane-wave PAW DFT in VASP 6.6.1, with a cutoff of 500 eV, the Γ point alone, Gaussian smearing of 0.01 eV and a dipole correction. Each gas is one molecule in a box, at the same cutoff. The PAW datasets are VASP's C_GW_new, H_GW, O_GW_new and Sn_d, whose projectors are applied in real space on slabs. Structures were converged on r²SCAN+rVV10's own forces, to 0.03 eV/Å unless a doubt says otherwise, by our optimiser, in which a learned potential only chooses the next point. Each energy is then a single point from a fresh start, with its total moment held at a whole number. Where a closed shell on a slab had orbitals that polarise easily, or a narrow gap, a start with opposed moments was tried too, and a triplet if that won, if the gap was narrow or, in r²SCAN+rVV10, if one atom had filled and empty levels close together. A molecule with a small gap was tried at other total moments. Other methods began from r²SCAN+rVV10's moments, and on a slab kept an open shell's total. The lowest state is given, and that search can miss a lower one. The values in HSE06-D3(BJ), rev-vdW-DF2 and RPBE are such single points on r²SCAN+rVV10's structures, and not those methods' own minima or saddles. RPBE has no dispersion term, so can put a state that dispersion binds, as it does a large adsorbed molecule, far too high. Short launches in RPBE start each run, seed its spins, and print the charges of r²SCAN+rVV10's orbitals, which they then hold still. Their energies and forces, of which VASP can warn, aren't used.", "search": "Paths were searched with the potential PET-MAD (PET-MAD-S 1.6, learned from r²SCAN without spin), with D3(BJ) added. From 11 choices of reacting atoms it relaxed 224 poses with the bonds half made, tried to climb from 32 of them to saddles, and drove the bonds from 20 other starts, and found 41 paths, repeats included. The choices were of these sorts: at the grafted Sn, with the molecule's hydrogen going straight to the OMe; at the grafted Sn, with the molecule's proton passed on by an OH bonded to two Sn. A second learned potential made 187 further searches for saddles and relaxed 200 poses of the adsorbed gas. 8 of the lowest paths were then tried in DFT. The record gives one that runs downhill from the gas if there is one, and otherwise the lowest, preferring those without side reactions. Each saddle has a negative curvature in DFT, and was followed down on both sides. A lower path, or another reaction altogether, may exist. Any barrier between the gas and the path's start wasn't searched for in DFT.", "zero_point_terms": "They are harmonic, from the vibrations of 14 atoms at and around the reacting bonds, with all the others held. Each is for r²SCAN+rVV10's own states, and needn't suit a method whose value is between others. DFT's are from central differences of 0.03 Å, which soften the turning of an X–H, so that a free H₂'s or HF's reads up to about 200i cm⁻¹. "}, "known_errors": ["This sort of step missed our check against measurements. Against 4 measured apparent activation energies, of silanes with silica's OH and of water with Al–CH₃, with zero-point terms added, r²SCAN+rVV10 was off by 0.27 eV on average (31% of their mean size), and too low in 2. On the same structures the error was 0.26 eV (30%) in HSE06-D3(BJ), 0.28 eV (33%) in rev-vdW-DF2, 0.48 eV (56%) in RPBE. Of 5 differences over 0.3 eV between those cases, r²SCAN+rVV10 had the right sign in 3, and was off by 0.45 eV (55%) on average. One reference was measured in supercritical CO₂, and one is our slope through two measured rates. No barrier of a metal precursor, or on a nitride, was checked. As a rough test of energies, one molecule's ligand exchanges in r²SCAN+rVV10 released this share of a whole cycle's measured heat, which includes the film's condensation: 72% for Al₂O₃. These checks, and any counts of repeated searches, are from calculations in our DFT code, another code. On our DFT code's structures for 81 cases, VASP's barriers and energies differed from that code's by a mean 0.016 eV in r²SCAN+rVV10 (1.4% of their mean size), by 0.009 eV or less in HSE06-D3(BJ) and RPBE (under 1%), and by 0.031 eV in rev-vdW-DF2 (3%). In the 38 quickest of 64 cases that were repeated whole, r²SCAN+rVV10's values differed by a median 0.013 eV (1%). But three of those searches ended with another path or site, and had values up to fourfold, or 1.5 eV, apart.", "In 97 random steps of this kind, searched with one potential, a second search with twice the tries found a path more than 0.1 eV lower, or one with no barrier, in 16, where barriers averaged 0.9 eV. Three slower ones hadn't ended, and neither search can find a mechanism that wasn't among its routes.", "In our DFT code, a finer k-mesh moved barriers and reaction energies by under 0.01 eV on average (under 1%), and by 0.17 eV at most.", "Energies are electronic ones, extrapolated to no smearing, with no zero-point, thermal or entropy terms and no spin–orbit coupling. They hold for this slab and coverage, and the slab's size wasn't varied for this case."], "doubts": ["Some of these results are doubtful; see the notes after them."], "reacting_bonds": {"site_and_mechanism": "at the grafted Sn, with the molecule's hydrogen going straight to the OMe", "bonds_to_form": ["H197–O192", "Sn180–O196"], "bonds_to_break": ["O196–H197"], "bonds_free_to_break_or_stay": ["Sn180–O192"]}, "outcome": "One saddle was found on the path. The path's largest rise is from the adsorbed complex to the products apart.", "values": [{"quantity": "barrier", "definition": "The energy of the saddle less that of the adsorbed complex. The path itself starts 0.10 eV above the latter, and no barrier between those two was calculated.", "eV": {"r²SCAN+rVV10": 0.36, "HSE06-D3(BJ)": 0.49, "rev-vdW-DF2": 0.35, "RPBE": 0.51}, "agreement": "The slab's 3 methods with dispersion span 0.14 eV, or 39% of r²SCAN+rVV10's value.", "zero_point_term_to_add_eV": {"r²SCAN+rVV10": -0.12}}, {"quantity": "saddle's energy from the gas", "definition": "The energy of the saddle less that of the reactants apart. It's negative where the saddle lies below the gas's level.", "eV": {"r²SCAN+rVV10": -0.42, "HSE06-D3(BJ)": -0.27, "rev-vdW-DF2": -0.32, "RPBE": 0.22}, "agreement": "The slab's 3 methods with dispersion agree on the sign, and span 0.15 eV, or 36% of r²SCAN+rVV10's value. RPBE, without dispersion, has the opposite sign to r²SCAN+rVV10.", "zero_point_term_to_add_eV": {"r²SCAN+rVV10": 0.01}}, {"quantity": "reverse barrier", "definition": "The energy of the saddle less that of the path's end.", "eV": {"r²SCAN+rVV10": 0.13, "HSE06-D3(BJ)": 0.2, "rev-vdW-DF2": 0.13, "RPBE": 0.24}, "agreement": "The slab's 3 methods with dispersion span 0.07 eV, or 54% of r²SCAN+rVV10's value.", "zero_point_term_to_add_eV": {"r²SCAN+rVV10": -0.09}}, {"quantity": "largest rise", "definition": "Each method's own largest rise from one state to a later one, between the reactants and the products, among the states that it calculated. In r²SCAN+rVV10 it's from the adsorbed complex to the products apart.", "eV": {"r²SCAN+rVV10": 0.85, "HSE06-D3(BJ)": 0.81, "rev-vdW-DF2": 0.75, "RPBE": 0.51}, "agreement": "The slab's 3 methods with dispersion span 0.10 eV, or 12% of r²SCAN+rVV10's value.", "zero_point_term_to_add_eV": {"r²SCAN+rVV10": -0.08}}, {"quantity": "adsorption energy", "definition": "The energy of the adsorbed complex less that of the reactants apart. It's negative where the gas binds, before it reacts. Only places near the reacting sites were searched.", "eV": {"r²SCAN+rVV10": -0.79, "HSE06-D3(BJ)": -0.76, "rev-vdW-DF2": -0.67, "RPBE": -0.29}, "agreement": "The slab's 3 methods with dispersion agree on the sign, and span 0.12 eV, or 15% of r²SCAN+rVV10's value. RPBE, without dispersion, has the same sign as r²SCAN+rVV10.", "zero_point_term_to_add_eV": {"r²SCAN+rVV10": 0.13}}, {"quantity": "reaction energy", "definition": "The energy of the products apart less that of the reactants apart. It's negative where the step releases energy. The surface after was relaxed from this path's end, and may not be in its lowest form.", "eV": {"r²SCAN+rVV10": 0.06, "HSE06-D3(BJ)": 0.04, "rev-vdW-DF2": 0.07, "RPBE": -0.15}, "agreement": "The slab's 3 methods with dispersion agree on the sign, and span 0.03 eV. RPBE, without dispersion, has the opposite sign to r²SCAN+rVV10.", "zero_point_term_to_add_eV": {"r²SCAN+rVV10": 0.04}}, {"quantity": "reaction energy to the lowest product found", "definition": "The same equation's energy, to the lowest product of a separate search over sites and conformers, which a learned potential proposed and DFT relaxed. No path to that product was calculated. This case's series take this value. Its route or site, before it relaxed: at the grafted Sn, with the molecule's proton passed on by an OH bonded to two Sn. In it O161 is bonded to H197, Sn150 and Sn147; Sn180 is bonded to O182, O174, O192, O196 and O172; O196 is bonded to H198 and Sn180; H197 is bonded to O161.", "eV": {"r²SCAN+rVV10": -0.11, "HSE06-D3(BJ)": -0.15, "rev-vdW-DF2": -0.06, "RPBE": -0.18}, "agreement": "The slab's 3 methods with dispersion agree on the sign, and span 0.09 eV, or 82% of r²SCAN+rVV10's value. RPBE, without dispersion, has the same sign as r²SCAN+rVV10."}, {"quantity": "reaction energy before anything leaves", "definition": "The energy of the path's end less that of the reactants apart.", "eV": {"r²SCAN+rVV10": -0.55, "HSE06-D3(BJ)": -0.47, "rev-vdW-DF2": -0.45, "RPBE": -0.02}, "agreement": "The slab's 3 methods with dispersion agree on the sign, and span 0.10 eV, or 18% of r²SCAN+rVV10's value.", "zero_point_term_to_add_eV": {"r²SCAN+rVV10": 0.1}}, {"quantity": "desorption energy of what leaves", "definition": "The energy of the products apart less that of the path's end. It includes the surface's relaxation afterwards, and no barrier to it was searched for.", "eV": {"r²SCAN+rVV10": 0.61, "HSE06-D3(BJ)": 0.51, "rev-vdW-DF2": 0.53, "RPBE": -0.13}, "agreement": "The slab's 3 methods with dispersion agree on the sign, and span 0.10 eV, or 16% of r²SCAN+rVV10's value. RPBE, without dispersion, has the opposite sign to r²SCAN+rVV10.", "zero_point_term_to_add_eV": {"r²SCAN+rVV10": -0.06}}], "rate_constants": {"about": "log₁₀ of rates in s⁻¹ over one saddle at one site, by harmonic transition-state theory. Each takes its method's energies, and r²SCAN+rVV10's quantum vibrations of the atoms that the zero-point terms cover, with those under 50 cm⁻¹ raised to that. The spread is that of the methods with dispersion. It isn't the whole error, since tunnelling, other paths, anharmonic motion and the other atoms' entropy are left out. None is given where a barrier is too low for the theory, or from a molecule that the method binds by under 3kT. They haven't been checked against measurements, and aren't rates of growth or etching.", "tables": [{"of": "From the gas over the saddle. It's for a free site and an ideal gas at 1 Torr, and holds while adsorbed molecules mostly desorb again. None is given where they would mostly fill the site. The products lie above this saddle, so the whole step can be far slower.", "rates": [{"celsius": 200, "log10_per_second": {"r²SCAN+rVV10": null, "HSE06-D3(BJ)": 4.9, "rev-vdW-DF2": null, "RPBE": -0.4}}, {"celsius": 300, "log10_per_second": {"r²SCAN+rVV10": null, "HSE06-D3(BJ)": 4.3, "rev-vdW-DF2": 4.8, "RPBE": 0.0}}, {"celsius": 400, "log10_per_second": {"r²SCAN+rVV10": null, "HSE06-D3(BJ)": 4.0, "rev-vdW-DF2": 4.4, "RPBE": 0.3}}]}, {"of": "From the adsorbed complex over the saddle. The molecule can desorb instead, so this doesn't rank gases by how readily they react. The products lie above this saddle, so the whole step can be far slower.", "rates": [{"celsius": 100, "log10_per_second": {"r²SCAN+rVV10": 9.6, "HSE06-D3(BJ)": 7.8, "rev-vdW-DF2": 9.8, "RPBE": 7.6}, "spread_in_decades": 2.0}, {"celsius": 200, "log10_per_second": {"r²SCAN+rVV10": 10.4, "HSE06-D3(BJ)": 8.9, "rev-vdW-DF2": 10.5, "RPBE": 8.7}, "spread_in_decades": 1.6}, {"celsius": 300, "log10_per_second": {"r²SCAN+rVV10": 10.9, "HSE06-D3(BJ)": 9.7, "rev-vdW-DF2": 11.0, "RPBE": 9.5}, "spread_in_decades": 1.3}, {"celsius": 400, "log10_per_second": {"r²SCAN+rVV10": 11.2, "HSE06-D3(BJ)": 10.2, "rev-vdW-DF2": 11.3, "RPBE": null}, "spread_in_decades": 1.1}]}, {"of": "Backwards from the path's end over the saddle. The molecule can desorb instead, so this doesn't rank gases by how readily they react.", "rates": [{"celsius": 100, "log10_per_second": {"r²SCAN+rVV10": 12.0, "HSE06-D3(BJ)": 11.0, "rev-vdW-DF2": 11.9, "RPBE": null}, "spread_in_decades": 1.0}, {"celsius": 200, "log10_per_second": {"r²SCAN+rVV10": 12.1, "HSE06-D3(BJ)": 11.3, "rev-vdW-DF2": 12.0, "RPBE": null}, "spread_in_decades": 0.8}, {"celsius": 300, "log10_per_second": {"r²SCAN+rVV10": 12.2, "HSE06-D3(BJ)": 11.5, "rev-vdW-DF2": 12.1, "RPBE": null}, "spread_in_decades": 0.7}, {"celsius": 400, "log10_per_second": {"r²SCAN+rVV10": 12.2, "HSE06-D3(BJ)": 11.7, "rev-vdW-DF2": 12.2, "RPBE": null}, "spread_in_decades": 0.5}]}]}, "notes": ["HSE06-D3(BJ)'s exact exchange is on VASP's coarser grid (PRECFOCK = Fast). "], "states": {"about": "All of these are r²SCAN+rVV10's, unless a key names another method. An atom's number is its place in the cell, and a bonded neighbour is any atom within about 1.3 times the sum of the covalent radii, which at a saddle can be a mere contact. Energies count from the surface before the step, with any arriving gas far away. An imaginary wavenumber is from DFT's curvature along a direction that the optimiser's model gave, so its size is roughly a lower limit. Stiff vibrations are the harmonic ones above 1300 cm⁻¹, of the atoms around the reacting bonds alone. A slab's gap and edges are those of the whole thin slab at its k-points, surface states and underside included, so they aren't the material's own. Where a molecule has no bound empty level, its LUMO is a state of its box. The dipole is the whole cell's, and is positive where its positive end is on top. Bader's charges are from VASP's smooth valence density, in basins that critic2 found, and in tests lay up to 0.23 e from those of our DFT code (about 6% of Si's, and 10% of H's). ", "in_order": [{"state": "the surface before the step", "is": "a minimum", "lengths_Å": {"Sn180–O192": 2.03}, "stiff_vibrations_per_cm": [1466, 1474, 1486, 3007, 3079, 3106, 3682], "bonded_neighbours_Å": {"Sn180": "O182 1.98, O174 1.99, O187 1.99, O192 2.03, O172 2.16", "O192": "C191 1.43, Sn180 2.03"}, "bader_charges_e": {"Sn180": 2.46, "O192": -1.19}, "gap_eV": {"r²SCAN+rVV10": 1.19, "HSE06-D3(BJ)": 2.2}, "band_edges_from_the_vacuum_eV": {"r²SCAN+rVV10": {"highest_filled": -6.41, "lowest_empty": -5.22}, "HSE06-D3(BJ)": {"highest_filled": -7.28, "lowest_empty": -5.08}}, "dipole_e_Å": -0.03}, {"state": "the arriving gas", "is": "a molecule of H₂O", "lengths_Å": {"O196–H197": 0.96}, "stiff_vibrations_per_cm": [1629, 3778, 3882], "bonded_neighbours_Å": {"O196": "H197 0.96, H198 0.96", "H197": "O196 0.96"}, "bader_charges_e": {"O196": -1.25, "H197": 0.62}, "homo_lumo_gap_eV": {"r²SCAN+rVV10": 7.19, "HSE06-D3(BJ)": 7.95}}, {"state": "the adsorbed complex", "is": "a minimum off the path, the lowest that was found with the gas whole, which may lie at another site", "energy_eV": -0.79, "lengths_Å": {"O196–H197": 0.97, "O196–H165": 1.48, "H198–O173": 1.62}, "bonded_neighbours_Å": {"H165": "O159 1.04", "O173": "H176 0.97, Sn143 2.01", "O196": "H197 0.97, H198 1.00", "H197": "O196 0.97", "H198": "O196 1.00"}, "bader_charges_e": {"H165": 0.69, "O173": -1.26, "O196": -1.34, "H197": 0.66, "H198": 0.7, "sum over the atoms from the gas": 0.02}, "gap_eV": {"r²SCAN+rVV10": 1.31, "HSE06-D3(BJ)": 2.31}, "dipole_e_Å": -0.02}, {"state": "the path's start", "is": "a minimum", "energy_eV": -0.69, "lengths_Å": {"H197–O192": 2.2, "Sn180–O196": 2.35, "O196–H197": 0.97, "Sn180–O192": 2.11}}, {"state": "the saddle", "is": "a saddle", "energy_eV": -0.42, "lengths_Å": {"H197–O192": 1.22, "Sn180–O196": 2.15, "O196–H197": 1.21, "Sn180–O192": 2.41}, "angles_deg": {"O196–H197–O192": 150, "Sn180–O192–H197": 69, "H197–O196–Sn180": 79, "O192–Sn180–O196": 62}, "imaginary_wavenumber_per_cm": 587, "bonded_neighbours_Å": {"Sn180": "O182 1.97, O187 2.00, O174 2.01, O172 2.13, O196 2.15, O192 2.41", "O192": "H197 1.22, C191 1.43, Sn180 2.41", "O196": "H198 0.97, H197 1.21, Sn180 2.15", "H197": "O196 1.21, O192 1.22"}, "bader_charges_e": {"Sn180": 2.5, "O192": -1.21, "O196": -1.27, "H197": 0.64}, "gap_eV": {"r²SCAN+rVV10": 1.1, "HSE06-D3(BJ)": 2.11}, "dipole_e_Å": 0.13}, {"state": "the path's end", "is": "a minimum", "energy_eV": -0.55, "lengths_Å": {"H197–O192": 1.01, "Sn180–O196": 2.05, "O196–H197": 1.61, "Sn180–O192": 2.8}, "bonded_neighbours_Å": {"Sn180": "O182 1.97, O187 2.00, O174 2.01, O196 2.05, O172 2.15", "O192": "H197 1.01, C191 1.43", "O196": "H198 0.96, Sn180 2.05", "H197": "O192 1.01"}, "bader_charges_e": {"Sn180": 2.48, "O192": -1.24, "O196": -1.27, "H197": 0.67}, "gap_eV": {"r²SCAN+rVV10": 1.14, "HSE06-D3(BJ)": 2.15}, "dipole_e_Å": 0.11}, {"state": "the surface after the step", "is": "a minimum", "lengths_Å": {"Sn180–O196": 2.03}, "stiff_vibrations_per_cm": [3645, 3759], "bonded_neighbours_Å": {"Sn180": "O182 1.97, O174 1.99, O187 2.00, O196 2.03, O172 2.16", "O196": "H198 0.97, Sn180 2.03"}, "bader_charges_e": {"Sn180": 2.47, "O196": -1.28}, "gap_eV": {"r²SCAN+rVV10": 1.09, "HSE06-D3(BJ)": 2.09}, "band_edges_from_the_vacuum_eV": {"r²SCAN+rVV10": {"highest_filled": -6.39, "lowest_empty": -5.3}, "HSE06-D3(BJ)": {"highest_filled": -7.25, "lowest_empty": -5.16}}, "dipole_e_Å": -0.08}, {"state": "the leaving gas", "is": "a molecule of CH₄O", "lengths_Å": {"H197–O192": 0.96}, "stiff_vibrations_per_cm": [1363, 1465, 1488, 1499, 2981, 3036, 3113, 3799], "bonded_neighbours_Å": {"O192": "H197 0.96, C191 1.42", "H197": "O192 0.96"}, "bader_charges_e": {"O192": -1.16, "H197": 0.6}, "homo_lumo_gap_eV": {"r²SCAN+rVV10": 6.38, "HSE06-D3(BJ)": 7.04}}]}, "structures": {"about": "Positions in Å of the reacting groups and the atoms that hold them, with the vacuum along +z. The slab is periodic in its plane, so two bonded atoms may be printed a cell apart. The minima and saddles are r²SCAN+rVV10's.", "the path's start": "O172 3.21 6.57 20.53; O174 5.51 8.78 20.49; Sn180 4.49 7.67 21.83; O182 5.62 6.05 21.91; O187 5.05 8.54 23.55; C191 2.63 10.05 22.56; O192 2.73 8.83 21.82; H193 3.31 10.81 22.17; H194 2.86 9.88 23.61; H195 1.60 10.42 22.46; O196 3.13 6.69 23.47; H197 2.39 7.31 23.38; H198 3.65 7.03 24.22", "the saddle": "O172 3.27 6.64 20.53; O174 5.50 8.75 20.49; Sn180 4.63 7.58 21.87; O182 5.77 5.97 21.92; O187 5.21 8.63 23.47; C191 2.56 10.18 22.64; O192 2.64 8.93 21.93; H193 3.03 10.96 22.04; H194 3.09 10.09 23.59; H195 1.51 10.43 22.80; O196 3.02 6.96 23.15; H197 2.56 7.99 22.70; H198 3.29 7.10 24.07", "the path's end": "O172 3.31 6.69 20.55; O174 5.50 8.72 20.49; Sn180 4.76 7.50 21.91; O182 5.93 5.92 21.92; O187 5.35 8.68 23.42; C191 2.49 10.37 22.74; O192 2.50 9.14 22.01; H193 2.61 11.18 22.02; H194 3.32 10.38 23.45; H195 1.53 10.50 23.27; O196 3.20 6.98 23.13; H197 2.51 8.35 22.63; H198 3.50 7.06 24.04"}, "notes_on_the_results": {"doubts": ["The prepared surface is metastable. In r²SCAN+rVV10 the step before also gave a product 0.12 eV lower, in which a further proton or ligand had moved.", "One of the potential's lowest adsorbed complexes reacted as DFT relaxed it, by this step or another, so there may be a way with no barrier, or a deeper well before the saddle."]}, "run_times": ["search for the lowest product with the learned potential PET-MAD and D3(BJ), 2 runs (198 to 201 atoms): 982 to 1,310 s each on 16 vCPUs (AMD EPYC).", "first guesses at the step's saddles with the learned potential PET-MAD and D3(BJ), 2 runs (198 to 201 atoms): 806 to 1,180 s each on 16 vCPUs (AMD EPYC).", "relaxations with a learned potential, and not DFT, 3 runs (192 to 198 atoms): 25 to 81 s each on one shared H100.", "checks of the proposed structures with the learned potential PET-MAD and D3(BJ), 3 runs (198 to 201 atoms): 89 to 747 s each on 8 vCPUs (AMD EPYC, Intel Xeon).", "r²SCAN+rVV10 relaxation in VASP, with the learned potential PET-MAD choosing the steps, 16 runs (180 to 198 atoms): 717 to 7,617 s each on 32 vCPUs (AMD EPYC, Intel Xeon).", "r²SCAN+rVV10 single point in VASP, after a rough start in RPBE, 19 runs (180 to 198 atoms): 434 to 1,242 s each on 32 vCPUs (AMD EPYC, Intel Xeon).", "r²SCAN+rVV10 relaxation of a molecule in VASP, with the learned potential PET-MAD choosing the steps, 4 runs (3 to 21 atoms): 92 to 3,668 s each on 8 vCPUs (AMD EPYC, Intel Xeon).", "r²SCAN+rVV10 single point of a molecule in VASP, after a rough start in RPBE, 4 runs (3 to 21 atoms): 86 to 192 s each on 8 vCPUs (AMD EPYC, Intel Xeon).", "search for the step's paths with the learned potential PET-MAD and D3(BJ) (198 atoms): 8,970 s on 16 vCPUs (AMD EPYC).", "searches for saddles and their ends with a learned potential, and not DFT, 3 runs (198 atoms): 33 to 327 s each on one shared H100.", "turning groups about their bonds, with no energies: 6 s on 4 vCPUs (AMD EPYC).", "r²SCAN+rVV10 search for saddles and their ends in VASP, with the learned potential PET-MAD choosing the steps (198 atoms): 36,108 s on 32 vCPUs (AMD EPYC).", "rev-vdW-DF2 single point in VASP, after a rough start in RPBE, 6 runs (192 to 198 atoms): 409 to 628 s each on 16 vCPUs (AMD EPYC, Intel Xeon).", "RPBE single point in VASP, after a rough start in RPBE, 6 runs (192 to 198 atoms): 350 to 584 s each on 16 vCPUs (AMD EPYC, Intel Xeon).", "HSE06-D3(BJ) single point in VASP, after a rough start in RPBE, 6 runs (192 to 198 atoms): 1,983 to 5,759 s each on 32 vCPUs (AMD EPYC, Intel Xeon).", "rev-vdW-DF2 single point of a molecule in VASP, after a rough start in RPBE, 2 runs (3 to 6 atoms): 31 to 43 s each on 8 vCPUs (AMD EPYC, Intel Xeon).", "RPBE single point of a molecule in VASP, after a rough start in RPBE, 2 runs (3 to 6 atoms): 17 to 21 s each on 8 vCPUs (AMD EPYC, Intel Xeon).", "HSE06-D3(BJ) single point of a molecule in VASP, after a rough start in RPBE, 2 runs (3 to 6 atoms): 25 to 34 s each on 8 vCPUs (AMD EPYC).", "r²SCAN+rVV10 force constants by finite differences in VASP, 5 runs (192 to 198 atoms): 12,298 to 19,416 s each on 32 vCPUs (AMD EPYC, Intel Xeon).", "r²SCAN+rVV10 force constants by finite differences in VASP, 2 runs (3 to 6 atoms): 363 to 886 s each on 8 vCPUs (AMD EPYC, Intel Xeon)."]}